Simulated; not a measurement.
{"formula": "Na2LiAlH6", "space_group": "Fm-3m", "property": "orbital make-up of the electronic states", "method": {"name": "r²SCAN, with Löwdin's projections of the states", "program": "our DFT code", "known_error": "In our tests on 61 crystals, our DFT code and VASP agreed within 0.05 eV on a centre and 1 point on a share nine times in ten, but another choice of orbitals often changes a share by 10 to 60% of itself, and typically moves a centre by 0.1 eV, or by 0.3 for an early metal's d and 0.7 for a metal's p."}, "notes": ["Our DFT code projects the states on free atoms' orbitals, made orthogonal by Löwdin's method, and our own script averages over energy, so counts and shares are approximate.", "A shell's centre is the mean energy of the middle 80% of its filled states, over all its element's atoms, and its marks are the means around their 10% and 90% points. Its count includes its share of the bonds, so a formally empty shell has one too.", "Energies are from the valence-band top, and states are counted down to −12 eV, or −17 for Al 3p. A shell may have gaps between its marks, so its centre is a mean and needn't be a level. Weight in a distant band can pull a mark far out, and the centre too.", "The shares of the highest filled and the lowest empty state are means over any states that are degenerate with them. Those within 0.3 eV can differ, since a flatter band nearby can outweigh that state.", "The remaining notes are on the crystal's structure and ground state.", "The gap in r²SCAN is typically 20 to 30% too narrow, by our tests."], "caution": "Some of these results are doubtful; see the notes after them.", "structure": {"cell": {"a": 7.29}, "sites": [["Na", "8c", 0.25, 0.25, 0.25], ["Li", "4a", 0, 0, 0], ["Al", "4b", 0.5, 0.5, 0.5], ["H", "24e", 0.2617, 0, 0]], "relaxed_in": "r²SCAN", "starting_structure": "a calculated one from the Materials Project"}, "values": {"filled_shells": {"Al 3p": {"electrons_per_atom": 2.2, "centre_eV": -3.53, "lower_mark_eV": -4.5, "upper_mark_eV": -2.6}, "H 1s": {"electrons_per_atom": 1.4, "centre_eV": -2.78, "lower_mark_eV": -6.2, "upper_mark_eV": -0.7}}, "shares_within_0.3_eV_of_the_valence_band_top_percent": {"H 1s": 97, "Al 3p": 1, "the rest": 2}, "shares_within_0.3_eV_of_the_conduction_band_bottom_percent": {"H 1s": 2, "the rest": 98}, "shares_of_the_highest_filled_state_percent": {"H 1s": 98, "the rest": 2}, "shares_of_the_lowest_empty_state_percent": {"H 1s": 1, "the rest": 99}}, "ground_state": {"method": "r²SCAN", "program": "our DFT code", "energy_above_hull_meV_per_atom": 0, "magnetic_order": "none"}, "notes_on_the_results": {"notes": ["The rest of the states lies in shells that aren't named, such as most elements' outer s, or in no orbital, as between the atoms. At the conduction-band bottom it is so large that the named shells are a poor description. Most metals' empty p shells aren't projected on, so their neighbours' counts and shares take in part of that weight."]}, "run_times": {"this_property": ["Our DFT code, r²SCAN single point with density of states (10 atoms, 6×6×6 k-mesh, 13×13×13 k-mesh for the density of states): 5 s on 4 vCPUs (AMD EPYC)."]}}